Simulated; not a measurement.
{"formula": "NaCuHfSe3", "space_group": "Pnma", "property": "Bader charges", "method": {"name": "r²SCAN, with Bader's analysis of the density", "program": "our DFT code", "known_error": "In our tests on over 100 crystals, our DFT code's and VASP's mean charges of an element differed by 0.01 e in the median, and by about 0.3 e at most, in perchlorates, where our DFT code's match a calculation with all the electrons."}, "notes": ["Sites are numbered by element in the order of the structure's list, and are given only where an element's atoms differ by 0.05 e or more.", "A Bader charge is not an oxidation state: in a salt it's usually smaller, and in an alloy it also counts how the atoms share the space.", "Our own script averages the atoms' charges, and gives any maximum of the density on a bond between two like atoms of a non-metal or metalloid to those atoms.", "The values leave out spin–orbit coupling.", "The remaining notes are on the crystal's structure and ground state.", "r²SCAN puts Cu's and Ag's filled d levels too high, so such a compound's gap is typically 0.6 to 1.1 eV too narrow, and can close."], "structure": {"cell": {"a": 13.584, "b": 3.828, "c": 10.272}, "sites": [["Na", "4c", 0.2273, 0.25, 0.0441], ["Cu", "4c", 0.4928, 0.25, 0.5897], ["Hf", "4c", 0.0097, 0.25, 0.3222], ["Se", "4c", 0.1025, 0.25, 0.5636], ["Se", "4c", 0.3641, 0.25, 0.7529], ["Se", "4c", 0.3951, 0.25, 0.3803]], "relaxed_in": "r²SCAN", "starting_structure": "a measured one from the Crystallography Open Database"}, "values": {"mean_charges_e": {"Na": 0.88, "Cu": 0.3, "Hf": 2.08, "Se": -1.08}, "charges_of_unlike_sites_e": {"Se1": -1.21, "Se2": -1.09, "Se3": -0.95}, "mean_basin_volumes_Å3": {"Na": 9.9, "Cu": 13.4, "Hf": 13.2, "Se": 32.3}}, "ground_state": {"method": "r²SCAN", "program": "our DFT code", "energy_above_hull_meV_per_atom": 0, "magnetic_order": "none"}, "run_times": {"this_property": ["Our DFT code, r²SCAN single point with Bader charges (24 atoms, 84 k-points): 31 s on 16 vCPUs (AMD EPYC)."]}}